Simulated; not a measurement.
{"formula": "Cu3SiO4", "space_group": "I-42m", "property": "magnetic ordering temperature, exchange couplings and magnons", "method": {"name": "r²SCAN linear response, with a classical Monte Carlo", "program": "The DFT code and UppASD 6.0.2"}, "notes": ["These values belong to the calculated collinear order, which may well not be the real one, and another order would have others.", "The spins are turned slightly, with all the electrons free to relax, and the energy is mapped on E = −Σ J e·e over pairs of unit vectors, so a positive J favours parallel spins.", "The Curie–Weiss temperature is much rougher than an ordering temperature, and can have the wrong sign where couplings compete.", "A coupling's neighbours are the number of such pairs that an atom of its first site has, on average.", "An element's sites are numbered as they come in the structure.", "The remaining notes are on the crystal's structure and ground state.", "r²SCAN binds monovalent Cu in oxides too weakly against divalent Cu and the metal, by about 0.1 eV for each Cu atom in our test against measurement. So it makes Cu₂O unstable against CuO and Cu, though the real one is stable.", "Without a U, r²SCAN can turn an insulating oxide or halide with moments into a metal.", "r²SCAN can give a metal moments that are too large, or that the real one lacks, and can choose the wrong order."], "caution": "Some of these results are doubtful; see the notes after them.", "structure": {"cell": {"a": 4.44, "c": 8.912}, "sites": [["Cu", "2a", 0, 0, 0], ["Cu", "4d", 0, 0.5, 0.25], ["Si", "2b", 0, 0, 0.5], ["O", "8i", 0.2137, 0.2137, 0.3947]], "relaxed_in": "r²SCAN", "starting_structure": "a calculated one from the Open Quantum Materials Database"}, "values": {"curie_temperature_K": 106, "mean_field_temperature_K": 118, "curie_weiss_temperature_K": 118, "model_keeps_the_order": true, "magnon_bandwidth_meV": 74, "spin_wave_stiffness_meV_Å2": 485, "exchange_stiffness_pJ_per_m": 2.2, "mean_spins_with_what_they_induce_μB": {"Cu1": 1.0}, "chief_couplings": [{"pair": "Cu1–Cu1", "distance_Å": 4.44, "neighbours": 4, "J_meV": 1.61}, {"pair": "Cu1–Cu1", "distance_Å": 5.45, "neighbours": 8, "J_meV": 1.38}, {"pair": "Cu1–Cu1", "distance_Å": 6.28, "neighbours": 4, "J_meV": 1.37}, {"pair": "Cu1–Cu1", "distance_Å": 8.32, "neighbours": 16, "J_meV": 0.26}, {"pair": "Cu1–Cu1", "distance_Å": 8.88, "neighbours": 4, "J_meV": -0.12}, {"pair": "Cu1–Cu1", "distance_Å": 9.96, "neighbours": 8, "J_meV": 0.11}]}, "ground_state": {"method": "r²SCAN", "program": "dft", "energy_above_hull_meV_per_atom": 144, "magnetic_order": "ferromagnetic", "kind_of_order_is_decided_in_this_method": false}, "notes_on_the_results": {"notes": ["An oxide or a halide without a gap is often a false metal, whose couplings can be far from the real crystal's.", "In this calculation it is a metal. The moment on Cu2 (0.23 μB) counts as induced, and not as a spin. Induced moments are by Hirshfeld's partitioning.", "All of one atom's couplings add up to: Cu1 +30.5 meV. The model fades them out between 12 and 24 Å, and each sum is of the faded ones, though the chief couplings are given whole.", "In the model this order is stable against every small turn, so no spiral, canting or other order lies lower.", "Moments this small change their size as they turn, which the model leaves out, so the temperatures may be wrong by a factor of two or more.", "The magnons are from linear spin-wave theory without anisotropy. The higher magnons would be broadened by the electrons' spin flips. The model holds these small moments at a fixed size, so its magnons may be far off.", "The response is on a k-mesh of 1,024 points, with a smearing of 0.1 eV.", "A metal's distant couplings converge slowly. In our test on 142 metals of up to 16 atoms, by the force theorem, a k-mesh 1.5 times as fine, with the couplings faded out by 36 Å, changed the mean-field temperature by a median 1%. It changed those stiffnesses and magnon speeds that we would give as values by a median 3%, and one in ten by over 14%, and it reversed the order's stability against small turns in 9 of the metals.", "The remaining notes are on the crystal's structure and ground state.", "The magnetic order is undecided, since the lowest states are too close to rank with confidence.", "The Cu ions lie on a symmetry axis and, by a rough count from the net moment, may have their d level partly filled, and no run started from a Jahn–Teller distortion that alternates from ion to ion. So r²SCAN could have missed a gap that needs such a distortion, or an order of the orbitals or charges."]}, "run_times": {"this_property": ["r²SCAN single point (8 atoms, 200 k-points, spin-polarised, light settings): 11 s on 4 vCPUs (Intel Xeon Platinum 8488C).", "r²SCAN single point with exchange couplings (8 atoms, 1,024 k-points, spin-polarised): 6.8 min on 4 vCPUs (Intel Xeon).", "UppASD, classical Heisenberg Monte Carlo temperature scan with the model's ground state and spin waves (1 spin and 334 couplings per cell, supercells of some thousands of spins): 3.9 min on 2 vCPUs (AMD EPYC).", "Together these used 36 vCPU-minutes."]}}